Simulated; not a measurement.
{"formula": "RbNa2UBr6", "space_group": "R3", "property": "electric field gradients and quadrupole couplings", "method": {"name": "r²SCAN+U (U = 1 eV on uranium)", "program": "dft", "known_error": "In our tests on 74 crystals, none a known magnet or with a U, 83 quadrupole couplings lay typically 10% from the measured ones, but small ones can be far off, and in four salts with nearly degenerate d orbitals Fe's Mössbauer splittings were mostly 1.6 to 3 times too large."}, "notes": ["The gradients are for atoms at rest. Vzz is the tensor's principal value of largest size. A coupling is the size of eQVzz/h, for the isotope's tabulated quadrupole moment Q (Stone, IAEA, INDC(NDS)-0833, 2021). A site's number counts its element's sites in the structure's order.", "Spin–orbit coupling is left out, which can move the gradients at and beside U. In our tests it moved some heavy elements' by next to nothing, and Bi's in Bi₂Se₃ by over half.", "The gradients are those of the magnetic state, whose order, uneven filling of the orbitals or slight distortion can give a site a gradient or an asymmetry that the structure's symmetry forbids. Where it makes a site's atoms differ, the largest is given. An NQR line leaves out the hyperfine field of that order, which would split it.", "The remaining notes are on the crystal's structure and ground state.", "The ground state's moments on uranium are the spins alone, without the orbital moments that spin–orbit coupling brings. The real moments on uranium, and their order, may be quite different, or they may vanish.", "In our tests on UO₂, CeO₂ and CeF₃, the gap in r²SCAN+U was about 1 to 3 eV too narrow (against the measured gaps in Chen and Kaltsoyannis, J. Phys. Chem. C 126, 11426, 2022; Lukens et al., Chemical Science, 2023; and Itoh et al., Journal of Luminescence, 2009).", "With spin–orbit coupling a gap in r²SCAN+U is usually too narrow, so it needn't be nearer the real one than the gap without.", "r²SCAN+U can choose the wrong magnetic order, or give one to a crystal that really has none."], "caution": "Some of these results are doubtful; see the notes after them.", "structure": {"cell": {"a": 7.669, "c": 20.801}, "sites": [["Rb", "3a", 0, 0, 0], ["Na", "3a", 0, 0, 0.2029], ["Na", "3a", 0, 0, 0.7172], ["U", "3a", 0, 0, 0.5226], ["Br", "9b", 0.0017, 0.3271, 0.1203], ["Br", "9b", 0.0871, 0.7382, 0.2819]], "relaxed_in": "r²SCAN+U (U = 1 eV on uranium)", "starting_structure": "a calculated one from the Alexandria database"}, "values": {"sites": {"Rb": {"Vzz_1e21_V_per_m2": 1.94, "asymmetry": 0.0, "isotope": "87Rb", "quadrupole_coupling_size_MHz": 6.27, "highest_NQR_line_MHz": 3.13}, "Na1": {"Vzz_1e21_V_per_m2": 0.051, "asymmetry": 0.0, "isotope": "23Na", "quadrupole_coupling_size_MHz": 0.129, "highest_NQR_line_MHz": 0.064}, "Na2": {"Vzz_1e21_V_per_m2": -0.025, "asymmetry": 0.0, "isotope": "23Na", "quadrupole_coupling_size_MHz": 0.063, "highest_NQR_line_MHz": 0.031}, "U": {"Vzz_1e21_V_per_m2": null}, "Br1": {"Vzz_1e21_V_per_m2": 7.31, "asymmetry": 0.85, "Vzz_axis": "towards a neighbouring U", "isotope": "79Br", "quadrupole_coupling_size_MHz": 54.5, "highest_NQR_line_MHz": 30.4}, "Br2": {"Vzz_1e21_V_per_m2": -5.76, "asymmetry": 0.89, "Vzz_axis": "at 71° to its shortest bond (to Na)", "isotope": "79Br", "quadrupole_coupling_size_MHz": 43.0, "highest_NQR_line_MHz": 24.2}}}, "ground_state": {"method": "r²SCAN+U", "program": "dft", "energy_above_hull_meV_per_atom": 34, "magnetic_order": "ferromagnetic", "kind_of_order_is_decided_in_this_method": false}, "notes_on_the_results": {"notes": ["In 10²¹ V/m², Vzz comes out as +0.14 (asymmetry 0.00) at U. That isn't given as a value, since the f shell may be partly filled, and this calculation can't be relied on for which of its orbitals are filled.", "By Löwdin's projections, Br1's p orbital along the axis of Vzz holds 1.79 electrons, and the two across it 1.89 each on average; Br2's p orbital along the axis of Vzz holds 1.90 electrons, and the two across it 1.83 each on average. These counts move charge from anions to cations, so they compare only between sites with like neighbours, and to about 0.03 electron. In our tests an imbalance of under 0.2 electron followed the gradient poorly.", "Where the asymmetry is near 1, Vzz's sign and axis say little.", "The remaining notes are on the crystal's structure and ground state.", "The magnetic order is undecided, since the lowest states are too close to rank with confidence. The spins lie 7.7 Å or more apart and hardly couple, so they would be paramagnetic at all but the lowest temperatures.", "The gap depends on the order: in r²SCAN+U and on the same k-points, another state, with opposed spins and no net moment, has a gap that is 0.05 eV wider.", "The electrons with a U may settle in several states, and this is the lowest that a search found in this cell."]}, "run_times": {"this_property": ["r²SCAN+U single point with electric field gradients (10 atoms, 128 k-points, spin-polarised): 22 s on 16 vCPUs (Intel Xeon).", "r²SCAN+U single point (10 atoms, 128 k-points, spin-polarised): 27 s on 16 vCPUs (Intel Xeon).", "Together these used 13 vCPU-minutes."]}}